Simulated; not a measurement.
{"formula": "C8H18Cl4Si2", "space_group": "P-1", "property": "Bader charges", "method": {"name": "r²SCAN+rVV10, with Bader's analysis of the density", "program": "our DFT code", "known_error": "In our tests on over 100 crystals, our DFT code's and VASP's mean charges of an element differed by 0.01 e in the median, and by about 0.3 e at most, in perchlorates, where our DFT code's match a calculation with all the electrons."}, "notes": ["Sites are numbered by element in the order of the structure's list, and are given only where an element's atoms differ by 0.05 e or more.", "A Bader charge is not an oxidation state: in a salt it's usually smaller, and in an alloy it also counts how the atoms share the space.", "Our own script averages the atoms' charges, and gives any maximum of the density on a bond between two like atoms of a non-metal or metalloid to those atoms.", "The remaining notes are on the crystal's structure and ground state.", "In a crystal of molecules, the gap in r²SCAN+rVV10 was typically 35 to 45% narrower than by G₀W₀ in our tests."], "values": {"mean_charges_e": {"Si": 2.16, "C": -0.19, "H": 0.02, "Cl": -0.77}, "charges_of_unlike_sites_e": {"C1": -0.67, "C2": -0.03, "C3": -0.03, "C4": -0.03}, "mean_basin_volumes_Å3": {"Si": 8.6, "C": 9.6, "H": 7.1, "Cl": 33.5}}, "structure": {"cell": {"a": 6.581, "b": 7.354, "c": 8.675, "alpha": 94.83, "beta": 108.12, "gamma": 112.17}, "sites": [["Si", "2i", 0.017, 0.0192, 0.1405], ["C", "2i", 0.0645, 0.27, 0.255], ["C", "2i", 0.0688, 0.2548, 0.431], ["C", "2i", 0.1366, 0.6755, 0.8376], ["C", "2i", 0.3014, 0.4318, 0.2652], ["H", "2i", 0.1007, 0.8526, 0.5704], ["H", "2i", 0.1071, 0.403, 0.5001], ["H", "2i", 0.1075, 0.5299, 0.7697], ["H", "2i", 0.1447, 0.6612, 0.9635], ["H", "2i", 0.2061, 0.2114, 0.5003], ["H", "2i", 0.3087, 0.7872, 0.847], ["H", "2i", 0.3023, 0.4513, 0.142], ["H", "2i", 0.3322, 0.5764, 0.336], ["H", "2i", 0.4496, 0.3972, 0.328], ["Cl", "2i", 0.2882, 0.2038, 0.857], ["Cl", "2i", 0.2965, 0.9561, 0.2693]], "relaxed_in": "r²SCAN+rVV10", "starting_structure": "a measured one from the Crystallography Open Database"}, "ground_state": {"method": "r²SCAN+rVV10", "program": "our DFT code", "energy_above_hull_meV_per_atom": 49, "magnetic_order": "none"}, "notes_on_the_results": {"notes": ["The remaining notes are on the crystal's structure and ground state.", "Its volume ends 6% smaller than in the measured structure from which it began. The calculation leaves out thermal and zero-point expansion."]}, "run_times": {"this_property": ["Our DFT code, r²SCAN+rVV10 single point with Bader charges (32 atoms, 120 k-points): 17 s on 16 vCPUs (AMD EPYC)."]}}